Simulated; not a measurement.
{"material": "amorphous La₀.₉Sc₀.₁O₁.₅ on GaN", "family": "amorphous insulators on GaN and silicon carbide", "design": {"channel": "GaN", "host": "La", "guest": "Sc", "share": 0.1, "nitrogen": 0}, "what": "one periodic stack of amorphous La₀.₉Sc₀.₁O₁.₅ and GaN(0001), with two interfaces", "formula": "Ga120La36Sc4H18N120O69", "method": "Quenched from the melt with the learned potential PET-MAD, and partly relaxed in r²SCAN with the channel's inner planes held. The barriers use this stack's line-up, HSE06 edges for the channel, and dielectric-dependent PBE0 edges for the vibrating glass. The channel is two mirrored halves, whose backs are capped with hydrogen and face each other across a gap.", "check_against_measurements": {"summary": "Barriers for holes were compared with 18 photoemission values from three groups, mostly of simple oxides on GaN. A change of insulator within one group's values was 0.63 eV off, against 1.03 eV for predicting no change, but among the metal oxides alone it was hardly better than predicting no change. Barriers for electrons failed the same check (1.6 eV off, no better than no change), and oxynitrides, the interface's own dipole and the other properties are unchecked.", "properties": {"barrier for holes": {"bar": "missed, with an error in a change of 0.63 eV, where 0.5 was allowed and predicting no change gives 1.03", "least_change_taken_as_resolved": "0.65 eV"}}, "failed": {"barrier for electrons": "an error in a change of 1.63 eV, against a bar of 0.50 and 1.60 for predicting no change"}}, "known_limit": "Against 12 measured cases on GaN and SiC, ten of this method's conduction edges were within about 0.8 eV, as often high as low. MgO's was about 3 eV too low, and that of an oxide of Al and Ti 1.5 eV too high. So a change in the barrier for electrons between insulators was no better than predicting none.", "caveats": ["By our own rule, a cell is partly crystallised if its cations' strongest Bragg peak is over half a perfect crystal's. Glassy ones have 0.15 to 0.4 of it, and some lie between.", "The hybrid's gaps of these glasses can miss those of real films by about 2 eV either way. Silica's is 9.9 eV against a measured 8.9 (Afanas'ev and Stesmans, 2000), and MgO's barriers on GaN are 2.3 eV for holes and 0.1 for electrons, against a measured 1.2 and 2.8 (Supardan and colleagues, 2019)."], "against_photoemission": "This very pair wasn't compared. In the check's La₂O₃ on GaN, the barrier for holes is 0.97 eV below one group's measured value. This design may miss by another amount.", "quench_ps": 13.8, "partly_crystallised": false, "strongest_bragg_peak_of_the_cations": 0.246, "barriers_ev": {"electrons": 1.466, "holes": 0.37}, "r2scan_gap_at_one_k_point_ev": 1.956, "largest_force_left_ev_angstrom": 0.459, "structure_from_learned_potential": {"lattice_angstrom": [[9.567, 5.524, 0.0], [-9.567, 5.524, 0.0], [0.0, 0.0, 48.783]], "sites_fractional": [["Ga", 0.9933, 0.4979, 0.579], ["Ga", 0.1659, 0.8309, 0.5773], ["Ga", 0.9959, 0.9963, 0.5739], ["Ga", 0.1628, 0.3305, 0.5788], ["Ga", 0.3307, 0.6653, 0.5773], ["Ga", 0.3337, 0.1652, 0.5675], ["Ga", 0.4971, 0.5027, 0.5757], ["Ga", 0.6666, 0.8514, 0.5711], ["Ga", 0.5161, 0.0002, 0.5718], ["Ga", 0.6552, 0.3262, 0.5743], ["Ga", 0.8349, 0.6724, 0.5777], ["Ga", 0.8163, 0.153, 0.5728], ["N", 0.1615, 0.6625, 0.5636], ["N", 0.3397, 0.9982, 0.5638], ["N", 0.1653, 0.1651, 0.5625], ["N", 0.3266, 0.4968, 0.5633], ["N", 0.4907, 0.8256, 0.5596], ["N", 0.496, 0.3367, 0.5607], ["N", 0.6671, 0.6763, 0.564], ["N", 0.838, 0.0032, 0.5587], ["N", 0.6658, 0.1721, 0.5586], ["N", 0.826, 0.499, 0.5642], ["N", 0.0022, 0.832, 0.5621], ["N", 0.9917, 0.3272, 0.5653], ["Ga", 0.1659, 0.6655, 0.5231], ["Ga", 0.3333, 0.9972, 0.5214], ["Ga", 0.1644, 0.1672, 0.5214], ["Ga", 0.3321, 0.4998, 0.5229], ["Ga", 0.4978, 0.8309, 0.5203], ["Ga", 0.5016, 0.3357, 0.5206], ["Ga", 0.6676, 0.6677, 0.5225], ["Ga", 0.8342, 0.0006, 0.5198], ["Ga", 0.6672, 0.1681, 0.5198], ["Ga", 0.8335, 0.5005, 0.5231], ["Ga", 0.0, 0.8323, 0.5222], ["Ga", 0.9994, 0.3335, 0.5233], ["N", 0.0, 0.5, 0.5088], ["N", 0.1667, 0.8333, 0.5088], ["N", 0.0, 0.0, 0.5088], ["N", 0.1667, 0.3333, 0.5088], ["N", 0.3333, 0.6667, 0.5088], ["N", 0.3333, 0.1667, 0.5088], ["N", 0.5, 0.5, 0.5088], ["N", 0.6667, 0.8333, 0.5088], ["N", 0.5, 0.0, 0.5088], ["N", 0.6667, 0.3333, 0.5088], ["N", 0.8333, 0.6667, 0.5088], ["N", 0.8333, 0.1667, 0.5088], ["Ga", 0.0, 0.5, 0.4687], ["Ga", 0.1667, 0.8333, 0.4687], ["Ga", 0.0, 0.0, 0.4687], ["Ga", 0.1667, 0.3333, 0.4687], ["Ga", 0.3333, 0.6667, 0.4687], ["Ga", 0.3333, 0.1667, 0.4687], ["Ga", 0.5, 0.5, 0.4687], ["Ga", 0.6667, 0.8333, 0.4687], ["Ga", 0.5, 0.0, 0.4687], ["Ga", 0.6667, 0.3333, 0.4687], ["Ga", 0.8333, 0.6667, 0.4687], ["Ga", 0.8333, 0.1667, 0.4687], ["N", 0.1667, 0.6667, 0.4556], ["N", 0.3333, 1.0, 0.4556], ["N", 0.1667, 0.1667, 0.4556], ["N", 0.3333, 0.5, 0.4556], ["N", 0.5, 0.8333, 0.4556], ["N", 0.5, 0.3333, 0.4556], ["N", 0.6667, 0.6667, 0.4556], ["N", 0.8333, 1.0, 0.4556], ["N", 0.6667, 0.1667, 0.4556], ["N", 0.8333, 0.5, 0.4556], ["N", 0.0, 0.8333, 0.4556], ["N", 1.0, 0.3333, 0.4556], ["Ga", 0.1667, 0.6667, 0.4154], ["Ga", 0.3333, 1.0, 0.4154], ["Ga", 0.1667, 0.1667, 0.4154], ["Ga", 0.3333, 0.5, 0.4154], ["Ga", 0.5, 0.8333, 0.4154], ["Ga", 0.5, 0.3333, 0.4154], ["Ga", 0.6667, 0.6667, 0.4154], ["Ga", 0.8333, 1.0, 0.4154], ["Ga", 0.6667, 0.1667, 0.4154], ["Ga", 0.8333, 0.5, 0.4154], ["Ga", 0.0, 0.8333, 0.4154], ["Ga", 1.0, 0.3333, 0.4154], ["N", 0.0, 0.5, 0.4023], ["N", 0.1667, 0.8333, 0.4023], ["N", 0.0, 0.0, 0.4023], ["N", 0.1667, 0.3333, 0.4023], ["N", 0.3333, 0.6667, 0.4023], ["N", 0.3333, 0.1667, 0.4023], ["N", 0.5, 0.5, 0.4023], ["N", 0.6667, 0.8333, 0.4023], ["N", 0.5, 0.0, 0.4023], ["N", 0.6667, 0.3333, 0.4023], ["N", 0.8333, 0.6667, 0.4023], ["N", 0.8333, 0.1667, 0.4023], ["Ga", 0.0, 0.5, 0.3622], ["Ga", 0.1667, 0.8333, 0.3622], ["Ga", 0.0, 0.0, 0.3622], ["Ga", 0.1667, 0.3333, 0.3622], ["Ga", 0.3333, 0.6667, 0.3622], ["Ga", 0.3333, 0.1667, 0.3622], ["Ga", 0.5, 0.5, 0.3622], ["Ga", 0.6667, 0.8333, 0.3622], ["Ga", 0.5, 0.0, 0.3622], ["Ga", 0.6667, 0.3333, 0.3622], ["Ga", 0.8333, 0.6667, 0.3622], ["Ga", 0.8333, 0.1667, 0.3622], ["N", 0.1667, 0.6667, 0.3491], ["N", 0.3333, 1.0, 0.3491], ["N", 0.1667, 0.1667, 0.3491], ["N", 0.3333, 0.5, 0.3491], ["N", 0.5, 0.8333, 0.3491], ["N", 0.5, 0.3333, 0.3491], ["N", 0.6667, 0.6667, 0.3491], ["N", 0.8333, 1.0, 0.3491], ["N", 0.6667, 0.1667, 0.3491], ["N", 0.8333, 0.5, 0.3491], ["N", 0.0, 0.8333, 0.3491], ["N", 1.0, 0.3333, 0.3491], ["H", 0.3333, 1.0, 0.3282], ["H", 0.1667, 0.1667, 0.3282], ["H", 0.3333, 0.5, 0.3282], ["H", 0.5, 0.8333, 0.3282], ["H", 0.6667, 0.6667, 0.3282], ["H", 0.6667, 0.1667, 0.3282], ["H", 0.8333, 0.5, 0.3282], ["H", 0.0, 0.8333, 0.3282], ["H", 1.0, 0.3333, 0.3282], ["Ga", 0.0069, 0.4978, 0.9979], ["Ga", 0.1623, 0.8362, 0.9994], ["Ga", 0.0062, 0.0124, 0.9986], ["Ga", 0.171, 0.3333, 0.0006], ["Ga", 0.3481, 0.667, 0.9983], ["Ga", 0.3358, 0.1696, 0.996], ["Ga", 0.5042, 0.4987, 0.0113], ["Ga", 0.6775, 0.8325, 0.0006], ["Ga", 0.4983, 0.9942, 0.9985], ["Ga", 0.669, 0.3284, 0.0006], ["Ga", 0.8303, 0.6543, 0.0019], ["Ga", 0.8278, 0.1596, 0.0002], ["N", 0.1751, 0.6691, 0.0105], ["N", 0.3338, 0.0021, 0.0113], ["N", 0.1743, 0.1693, 0.013], ["N", 0.336, 0.5, 0.0144], ["N", 0.5084, 0.8336, 0.0127], ["N", 0.5019, 0.3297, 0.0136], ["N", 0.6705, 0.6652, 0.0154], ["N", 0.8382, 0.0008, 0.0139], ["N", 0.6623, 0.1596, 0.0134], ["N", 0.8392, 0.4928, 0.0137], ["N", 0.9942, 0.8337, 0.0122], ["N", 0.0009, 0.3295, 0.0123], ["Ga", 0.1675, 0.667, 0.052], ["Ga", 0.3338, 0.0007, 0.0521], ["Ga", 0.1678, 0.1664, 0.0529], ["Ga", 0.3305, 0.5003, 0.0547], ["Ga", 0.5011, 0.8339, 0.0528], ["Ga", 0.4996, 0.3287, 0.0543], ["Ga", 0.67, 0.6698, 0.0553], ["Ga", 0.8349, 0.0008, 0.0534], ["Ga", 0.6661, 0.1648, 0.0532], ["Ga", 0.8346, 0.4985, 0.0534], ["Ga", 0.9998, 0.8346, 0.0527], ["Ga", 0.9993, 0.3328, 0.0527], ["N", 0.0, 0.5, 0.0664], ["N", 0.1667, 0.8333, 0.0664], ["N", 0.0, 0.0, 0.0664], ["N", 0.1667, 0.3333, 0.0664], ["N", 0.3333, 0.6667, 0.0664], ["N", 0.3333, 0.1667, 0.0664], ["N", 0.5, 0.5, 0.0664], ["N", 0.6667, 0.8333, 0.0664], ["N", 0.5, 0.0, 0.0664], ["N", 0.6667, 0.3333, 0.0664], ["N", 0.8333, 0.6667, 0.0664], ["N", 0.8333, 0.1667, 0.0664], ["Ga", 0.0, 0.5, 0.1065], ["Ga", 0.1667, 0.8333, 0.1065], ["Ga", 0.0, 0.0, 0.1065], ["Ga", 0.1667, 0.3333, 0.1065], ["Ga", 0.3333, 0.6667, 0.1065], ["Ga", 0.3333, 0.1667, 0.1065], ["Ga", 0.5, 0.5, 0.1065], ["Ga", 0.6667, 0.8333, 0.1065], ["Ga", 0.5, 0.0, 0.1065], ["Ga", 0.6667, 0.3333, 0.1065], ["Ga", 0.8333, 0.6667, 0.1065], ["Ga", 0.8333, 0.1667, 0.1065], ["N", 0.1667, 0.6667, 0.1196], ["N", 0.3333, 1.0, 0.1196], ["N", 0.1667, 0.1667, 0.1196], ["N", 0.3333, 0.5, 0.1196], ["N", 0.5, 0.8333, 0.1196], ["N", 0.5, 0.3333, 0.1196], ["N", 0.6667, 0.6667, 0.1196], ["N", 0.8333, 1.0, 0.1196], ["N", 0.6667, 0.1667, 0.1196], ["N", 0.8333, 0.5, 0.1196], ["N", 0.0, 0.8333, 0.1196], ["N", 1.0, 0.3333, 0.1196], ["Ga", 0.1667, 0.6667, 0.1597], ["Ga", 0.3333, 1.0, 0.1597], ["Ga", 0.1667, 0.1667, 0.1597], ["Ga", 0.3333, 0.5, 0.1597], ["Ga", 0.5, 0.8333, 0.1597], ["Ga", 0.5, 0.3333, 0.1597], ["Ga", 0.6667, 0.6667, 0.1597], ["Ga", 0.8333, 1.0, 0.1597], ["Ga", 0.6667, 0.1667, 0.1597], ["Ga", 0.8333, 0.5, 0.1597], ["Ga", 0.0, 0.8333, 0.1597], ["Ga", 1.0, 0.3333, 0.1597], ["N", 0.0, 0.5, 0.1728], ["N", 0.1667, 0.8333, 0.1728], ["N", 0.0, 0.0, 0.1728], ["N", 0.1667, 0.3333, 0.1728], ["N", 0.3333, 0.6667, 0.1728], ["N", 0.3333, 0.1667, 0.1728], ["N", 0.5, 0.5, 0.1728], ["N", 0.6667, 0.8333, 0.1728], ["N", 0.5, 0.0, 0.1728], ["N", 0.6667, 0.3333, 0.1728], ["N", 0.8333, 0.6667, 0.1728], ["N", 0.8333, 0.1667, 0.1728], ["Ga", 0.0, 0.5, 0.213], ["Ga", 0.1667, 0.8333, 0.213], ["Ga", 0.0, 0.0, 0.213], ["Ga", 0.1667, 0.3333, 0.213], ["Ga", 0.3333, 0.6667, 0.213], ["Ga", 0.3333, 0.1667, 0.213], ["Ga", 0.5, 0.5, 0.213], ["Ga", 0.6667, 0.8333, 0.213], ["Ga", 0.5, 0.0, 0.213], ["Ga", 0.6667, 0.3333, 0.213], ["Ga", 0.8333, 0.6667, 0.213], ["Ga", 0.8333, 0.1667, 0.213], ["N", 0.1667, 0.6667, 0.2261], ["N", 0.3333, 1.0, 0.2261], ["N", 0.1667, 0.1667, 0.2261], ["N", 0.3333, 0.5, 0.2261], ["N", 0.5, 0.8333, 0.2261], ["N", 0.5, 0.3333, 0.2261], ["N", 0.6667, 0.6667, 0.2261], ["N", 0.8333, 1.0, 0.2261], ["N", 0.6667, 0.1667, 0.2261], ["N", 0.8333, 0.5, 0.2261], ["N", 0.0, 0.8333, 0.2261], ["N", 1.0, 0.3333, 0.2261], ["H", 0.3333, 1.0, 0.247], ["H", 0.1667, 0.1667, 0.247], ["H", 0.3333, 0.5, 0.247], ["H", 0.5, 0.8333, 0.247], ["H", 0.6667, 0.6667, 0.247], ["H", 0.6667, 0.1667, 0.247], ["H", 0.8333, 0.5, 0.247], ["H", 0.0, 0.8333, 0.247], ["H", 1.0, 0.3333, 0.247], ["Sc", 0.4602, 0.8136, 0.69], ["La", 0.7598, 0.2281, 0.8701], ["O", 0.5279, 0.2172, 0.8772], ["O", 0.6493, 0.3051, 0.9636], ["O", 0.8673, 0.7905, 0.8397], ["O", 0.8393, 0.6826, 0.6159], ["La", 0.1901, 0.389, 0.7122], ["O", 0.861, 0.1351, 0.841], ["O", 0.2175, 0.0974, 0.8654], ["O", 0.0173, 0.5083, 0.7941], ["La", 0.4537, 0.7256, 0.8625], ["O", 0.9867, 0.5076, 0.6168], ["O", 0.8598, 0.8709, 0.6604], ["La", 0.6776, 0.9905, 0.808], ["O", 0.9477, 0.9445, 0.8989], ["Sc", 0.4719, 0.363, 0.8819], ["O", 0.7764, 0.2168, 0.6503], ["O", 0.7558, 0.5635, 0.7904], ["O", 0.0048, 0.4548, 0.7256], ["La", 0.5627, 0.4047, 0.7028], ["La", 0.1646, 0.6846, 0.7251], ["O", 0.0553, 0.0892, 0.7987], ["La", 0.0739, 0.5915, 0.8818], ["La", 0.376, 0.0369, 0.8483], ["La", 0.2619, 0.0452, 0.6885], ["O", 0.5303, 0.5224, 0.856], ["O", 0.4689, 0.6975, 0.8093], ["La", 0.9105, 0.8171, 0.7708], ["O", 0.7971, 0.4799, 0.6832], ["O", 0.0135, 0.4865, 0.9597], ["O", 0.3559, 0.6982, 0.6141], ["O", 0.6891, 0.1227, 0.9118], ["O", 0.8074, 0.1734, 0.7742], ["La", 0.2619, 0.1191, 0.7791], ["O", 0.9529, 0.6768, 0.74], ["O", 0.3045, 0.9551, 0.911], ["O", 0.6167, 0.6077, 0.7286], ["O", 0.3898, 0.6623, 0.9612], ["La", 0.0778, 0.3236, 0.7843], ["O", 0.312, 0.3217, 0.9075], ["O", 0.949, 0.6712, 0.9091], ["O", 0.208, 0.7201, 0.8424], ["O", 0.9523, 0.3733, 0.9017], ["La", 0.4177, 0.4546, 0.9446], ["La", 0.647, 0.7306, 0.635], ["O", 0.2519, 0.5779, 0.7573], ["La", 0.6395, 0.9158, 0.9341], ["O", 0.1577, 0.0833, 0.6502], ["La", 0.8405, 0.4466, 0.7595], ["La", 0.8482, 0.7365, 0.6976], ["O", 0.5454, 0.9641, 0.8508], ["O", 0.4819, 0.2151, 0.6651], ["O", 0.3759, 0.9203, 0.6767], ["La", 0.5206, 0.4558, 0.8098], ["La", 0.1813, 0.072, 0.9135], ["O", 0.8079, 0.1358, 0.9629], ["La", 0.2752, 0.7362, 0.7967], ["La", 0.5049, 0.146, 0.9308], ["O", 0.1307, 0.8373, 0.9621], ["La", 0.3544, 0.3218, 0.6424], ["O", 0.3277, 0.0602, 0.7364], ["La", 0.5525, 0.0639, 0.6407], ["La", 0.8295, 0.2885, 0.6954], ["O", 0.7174, 0.8192, 0.9644], ["La", 0.7609, 0.4563, 0.6368], ["La", 0.5394, 0.0598, 0.7455], ["O", 0.6652, 0.0034, 0.5981], ["O", 0.8552, 0.485, 0.857], ["Sc", 0.0198, 0.8781, 0.6367], ["O", 0.6077, 0.4682, 0.9114], ["O", 0.2724, 0.628, 0.6878], ["O", 0.1281, 0.8524, 0.7927], ["O", 0.5888, 0.875, 0.659], ["O", 0.603, 0.2648, 0.6097], ["O", 0.4737, 0.9601, 0.9602], ["La", 0.1831, 0.6749, 0.6427], ["O", 0.9477, 0.9765, 0.6097], ["O", 0.6226, 0.7735, 0.8956], ["La", 0.9202, 0.8224, 0.9448], ["O", 0.0518, 0.2202, 0.7442], ["O", 0.03, 0.2792, 0.6804], ["O", 0.3561, 0.2084, 0.9586], ["O", 0.3247, 0.3105, 0.6914], ["La", 0.7651, 0.6889, 0.8817], ["La", 0.999, 0.0313, 0.8463], ["O", 0.4397, 0.8206, 0.7314], ["O", 0.2006, 0.3596, 0.9632], ["O", 0.7252, 0.8811, 0.7708], ["O", 0.0246, 0.048, 0.9605], ["O", 0.2952, 0.6625, 0.8988], ["O", 0.1607, 0.3068, 0.616], ["O", 0.4677, 0.965, 0.7901], ["O", 0.5117, 0.4965, 0.6127], ["O", 0.0679, 0.7955, 0.673], ["O", 0.3343, 0.3687, 0.7806], ["La", 0.9578, 0.1393, 0.6428], ["O", 0.6589, 0.2965, 0.7316], ["La", 0.818, 0.4597, 0.935], ["La", 0.2575, 0.7535, 0.9403], ["La", 0.5026, 0.6769, 0.7574], ["O", 0.4327, 0.2166, 0.8144], ["O", 0.9231, 0.9214, 0.7306], ["O", 0.8001, 0.6103, 0.9652], ["Sc", 0.8495, 0.0531, 0.7435], ["La", 0.9991, 0.2626, 0.9389], ["La", 0.9476, 0.6381, 0.8219], ["O", 0.6149, 0.5646, 0.6654], ["O", 0.167, 0.8447, 0.615], ["O", 0.7202, 0.0639, 0.7173]]}, "structure_after_r2scan": {"lattice_angstrom": [[9.567, 5.524, 0.0], [-9.567, 5.524, 0.0], [0.0, 0.0, 48.783]], "sites_fractional": [["Ga", 0.9896, 0.4959, 0.5786], ["Ga", 0.166, 0.8317, 0.577], ["Ga", 0.997, 0.9982, 0.5738], ["Ga", 0.1632, 0.3314, 0.5791], ["Ga", 0.3285, 0.664, 0.5774], ["Ga", 0.3354, 0.1667, 0.5688], ["Ga", 0.4988, 0.502, 0.577], ["Ga", 0.6659, 0.8521, 0.5712], ["Ga", 0.5168, 0.002, 0.5727], ["Ga", 0.6574, 0.3247, 0.5738], ["Ga", 0.8357, 0.6736, 0.5781], ["Ga", 0.8166, 0.1523, 0.5732], ["N", 0.1597, 0.6617, 0.5634], ["N", 0.34, 0.9992, 0.5636], ["N", 0.1671, 0.1668, 0.5624], ["N", 0.3292, 0.4971, 0.5637], ["N", 0.4894, 0.8261, 0.56], ["N", 0.4974, 0.3372, 0.5609], ["N", 0.6666, 0.6764, 0.5643], ["N", 0.8375, 0.0028, 0.5586], ["N", 0.6669, 0.1702, 0.5582], ["N", 0.825, 0.4999, 0.5636], ["N", 0.0021, 0.8331, 0.562], ["N", 0.9919, 0.327, 0.565], ["Ga", 0.1656, 0.6654, 0.5233], ["Ga", 0.3336, 0.9976, 0.5219], ["Ga", 0.1651, 0.1676, 0.5219], ["Ga", 0.3326, 0.4997, 0.5234], ["Ga", 0.4975, 0.831, 0.5208], ["Ga", 0.5013, 0.3358, 0.5211], ["Ga", 0.6673, 0.6677, 0.5231], ["Ga", 0.8342, 0.0007, 0.52], ["Ga", 0.6673, 0.1676, 0.5199], ["Ga", 0.8333, 0.5009, 0.5232], ["Ga", 0.9998, 0.8323, 0.5224], ["Ga", 0.9992, 0.3332, 0.5236], ["N", 0.0, 0.5, 0.5088], ["N", 0.1667, 0.8333, 0.5088], ["N", 0.0, 0.0, 0.5088], ["N", 0.1667, 0.3333, 0.5088], ["N", 0.3333, 0.6667, 0.5088], ["N", 0.3333, 0.1667, 0.5088], ["N", 0.5, 0.5, 0.5088], ["N", 0.6667, 0.8333, 0.5088], ["N", 0.5, 0.0, 0.5088], ["N", 0.6667, 0.3333, 0.5088], ["N", 0.8333, 0.6667, 0.5088], ["N", 0.8333, 0.1667, 0.5088], ["Ga", 0.0, 0.5, 0.4687], ["Ga", 0.1667, 0.8333, 0.4687], ["Ga", 0.0, 0.0, 0.4687], ["Ga", 0.1667, 0.3333, 0.4687], ["Ga", 0.3333, 0.6667, 0.4687], ["Ga", 0.3333, 0.1667, 0.4687], ["Ga", 0.5, 0.5, 0.4687], ["Ga", 0.6667, 0.8333, 0.4687], ["Ga", 0.5, 0.0, 0.4687], ["Ga", 0.6667, 0.3333, 0.4687], ["Ga", 0.8333, 0.6667, 0.4687], ["Ga", 0.8333, 0.1667, 0.4687], ["N", 0.1667, 0.6667, 0.4556], ["N", 0.3333, 1.0, 0.4556], ["N", 0.1667, 0.1667, 0.4556], ["N", 0.3333, 0.5, 0.4556], ["N", 0.5, 0.8333, 0.4556], ["N", 0.5, 0.3333, 0.4556], ["N", 0.6667, 0.6667, 0.4556], ["N", 0.8333, 1.0, 0.4556], ["N", 0.6667, 0.1667, 0.4556], ["N", 0.8333, 0.5, 0.4556], ["N", 0.0, 0.8333, 0.4556], ["N", 1.0, 0.3333, 0.4556], ["Ga", 0.1667, 0.6667, 0.4154], ["Ga", 0.3333, 1.0, 0.4154], ["Ga", 0.1667, 0.1667, 0.4154], ["Ga", 0.3333, 0.5, 0.4154], ["Ga", 0.5, 0.8333, 0.4154], ["Ga", 0.5, 0.3333, 0.4154], ["Ga", 0.6667, 0.6667, 0.4154], ["Ga", 0.8333, 1.0, 0.4154], ["Ga", 0.6667, 0.1667, 0.4154], ["Ga", 0.8333, 0.5, 0.4154], ["Ga", 0.0, 0.8333, 0.4154], ["Ga", 1.0, 0.3333, 0.4154], ["N", 0.0, 0.5, 0.4023], ["N", 0.1667, 0.8333, 0.4023], ["N", 0.0, 0.0, 0.4023], ["N", 0.1667, 0.3333, 0.4023], ["N", 0.3333, 0.6667, 0.4023], ["N", 0.3333, 0.1667, 0.4023], ["N", 0.5, 0.5, 0.4023], ["N", 0.6667, 0.8333, 0.4023], ["N", 0.5, 0.0, 0.4023], ["N", 0.6667, 0.3333, 0.4023], ["N", 0.8333, 0.6667, 0.4023], ["N", 0.8333, 0.1667, 0.4023], ["Ga", 0.0, 0.5, 0.3622], ["Ga", 0.1667, 0.8333, 0.3622], ["Ga", 0.0, 0.0, 0.3622], ["Ga", 0.1667, 0.3333, 0.3622], ["Ga", 0.3333, 0.6667, 0.3622], ["Ga", 0.3333, 0.1667, 0.3622], ["Ga", 0.5, 0.5, 0.3622], ["Ga", 0.6667, 0.8333, 0.3622], ["Ga", 0.5, 0.0, 0.3622], ["Ga", 0.6667, 0.3333, 0.3622], ["Ga", 0.8333, 0.6667, 0.3622], ["Ga", 0.8333, 0.1667, 0.3622], ["N", 0.1667, 0.6667, 0.3491], ["N", 0.3333, 1.0, 0.3491], ["N", 0.1667, 0.1667, 0.3491], ["N", 0.3333, 0.5, 0.3491], ["N", 0.5, 0.8333, 0.3491], ["N", 0.5, 0.3333, 0.3491], ["N", 0.6667, 0.6667, 0.3491], ["N", 0.8333, 1.0, 0.3491], ["N", 0.6667, 0.1667, 0.3491], ["N", 0.8333, 0.5, 0.3491], ["N", 0.0, 0.8333, 0.3491], ["N", 1.0, 0.3333, 0.3491], ["H", 0.3333, 1.0, 0.3282], ["H", 0.1667, 0.1667, 0.3282], ["H", 0.3333, 0.5, 0.3282], ["H", 0.5, 0.8333, 0.3282], ["H", 0.6667, 0.6667, 0.3282], ["H", 0.6667, 0.1667, 0.3282], ["H", 0.8333, 0.5, 0.3282], ["H", 0.0, 0.8333, 0.3282], ["H", 1.0, 0.3333, 0.3282], ["Ga", 0.0059, 0.4987, 0.9979], ["Ga", 0.1599, 0.8324, 0.9989], ["Ga", 0.0059, 0.0075, 0.0006], ["Ga", 0.1682, 0.3306, 0.0012], ["Ga", 0.3419, 0.6645, 0.9993], ["Ga", 0.334, 0.1696, 0.9967], ["Ga", 0.5035, 0.499, 0.0117], ["Ga", 0.6728, 0.8341, 0.9988], ["Ga", 0.5015, 0.9964, 0.9968], ["Ga", 0.668, 0.3275, 0.0004], ["Ga", 0.8273, 0.6532, 0.0023], ["Ga", 0.8361, 0.1646, 0.9977], ["N", 0.1721, 0.6678, 0.0115], ["N", 0.3339, 0.0007, 0.0106], ["N", 0.1738, 0.1686, 0.0141], ["N", 0.3349, 0.4987, 0.015], ["N", 0.5054, 0.8338, 0.0123], ["N", 0.5019, 0.33, 0.0139], ["N", 0.6688, 0.6682, 0.015], ["N", 0.8362, 0.0009, 0.0132], ["N", 0.6668, 0.1596, 0.0123], ["N", 0.8374, 0.4923, 0.0137], ["N", 0.9937, 0.8297, 0.013], ["N", 0.0015, 0.3321, 0.0127], ["Ga", 0.1668, 0.6667, 0.0521], ["Ga", 0.334, 0.0001, 0.0516], ["Ga", 0.168, 0.1668, 0.0533], ["Ga", 0.3302, 0.5001, 0.0548], ["Ga", 0.5012, 0.8344, 0.0523], ["Ga", 0.4997, 0.3286, 0.0542], ["Ga", 0.6702, 0.671, 0.0549], ["Ga", 0.8339, 0.0011, 0.0527], ["Ga", 0.6668, 0.1641, 0.0523], ["Ga", 0.8345, 0.4983, 0.0532], ["Ga", 0.9999, 0.8338, 0.0529], ["Ga", 0.9988, 0.3328, 0.0525], ["N", 0.0, 0.5, 0.0664], ["N", 0.1667, 0.8333, 0.0664], ["N", 0.0, 0.0, 0.0664], ["N", 0.1667, 0.3333, 0.0664], ["N", 0.3333, 0.6667, 0.0664], ["N", 0.3333, 0.1667, 0.0664], ["N", 0.5, 0.5, 0.0664], ["N", 0.6667, 0.8333, 0.0664], ["N", 0.5, 0.0, 0.0664], ["N", 0.6667, 0.3333, 0.0664], ["N", 0.8333, 0.6667, 0.0664], ["N", 0.8333, 0.1667, 0.0664], ["Ga", 0.0, 0.5, 0.1065], ["Ga", 0.1667, 0.8333, 0.1065], ["Ga", 0.0, 0.0, 0.1065], ["Ga", 0.1667, 0.3333, 0.1065], ["Ga", 0.3333, 0.6667, 0.1065], ["Ga", 0.3333, 0.1667, 0.1065], ["Ga", 0.5, 0.5, 0.1065], ["Ga", 0.6667, 0.8333, 0.1065], ["Ga", 0.5, 0.0, 0.1065], ["Ga", 0.6667, 0.3333, 0.1065], ["Ga", 0.8333, 0.6667, 0.1065], ["Ga", 0.8333, 0.1667, 0.1065], ["N", 0.1667, 0.6667, 0.1196], ["N", 0.3333, 1.0, 0.1196], ["N", 0.1667, 0.1667, 0.1196], ["N", 0.3333, 0.5, 0.1196], ["N", 0.5, 0.8333, 0.1196], ["N", 0.5, 0.3333, 0.1196], ["N", 0.6667, 0.6667, 0.1196], ["N", 0.8333, 1.0, 0.1196], ["N", 0.6667, 0.1667, 0.1196], ["N", 0.8333, 0.5, 0.1196], ["N", 0.0, 0.8333, 0.1196], ["N", 1.0, 0.3333, 0.1196], ["Ga", 0.1667, 0.6667, 0.1597], ["Ga", 0.3333, 1.0, 0.1597], ["Ga", 0.1667, 0.1667, 0.1597], ["Ga", 0.3333, 0.5, 0.1597], ["Ga", 0.5, 0.8333, 0.1597], ["Ga", 0.5, 0.3333, 0.1597], ["Ga", 0.6667, 0.6667, 0.1597], ["Ga", 0.8333, 1.0, 0.1597], ["Ga", 0.6667, 0.1667, 0.1597], ["Ga", 0.8333, 0.5, 0.1597], ["Ga", 0.0, 0.8333, 0.1597], ["Ga", 1.0, 0.3333, 0.1597], ["N", 0.0, 0.5, 0.1728], ["N", 0.1667, 0.8333, 0.1728], ["N", 0.0, 0.0, 0.1728], ["N", 0.1667, 0.3333, 0.1728], ["N", 0.3333, 0.6667, 0.1728], ["N", 0.3333, 0.1667, 0.1728], ["N", 0.5, 0.5, 0.1728], ["N", 0.6667, 0.8333, 0.1728], ["N", 0.5, 0.0, 0.1728], ["N", 0.6667, 0.3333, 0.1728], ["N", 0.8333, 0.6667, 0.1728], ["N", 0.8333, 0.1667, 0.1728], ["Ga", 0.0, 0.5, 0.213], ["Ga", 0.1667, 0.8333, 0.213], ["Ga", 0.0, 0.0, 0.213], ["Ga", 0.1667, 0.3333, 0.213], ["Ga", 0.3333, 0.6667, 0.213], ["Ga", 0.3333, 0.1667, 0.213], ["Ga", 0.5, 0.5, 0.213], ["Ga", 0.6667, 0.8333, 0.213], ["Ga", 0.5, 0.0, 0.213], ["Ga", 0.6667, 0.3333, 0.213], ["Ga", 0.8333, 0.6667, 0.213], ["Ga", 0.8333, 0.1667, 0.213], ["N", 0.1667, 0.6667, 0.2261], ["N", 0.3333, 1.0, 0.2261], ["N", 0.1667, 0.1667, 0.2261], ["N", 0.3333, 0.5, 0.2261], ["N", 0.5, 0.8333, 0.2261], ["N", 0.5, 0.3333, 0.2261], ["N", 0.6667, 0.6667, 0.2261], ["N", 0.8333, 1.0, 0.2261], ["N", 0.6667, 0.1667, 0.2261], ["N", 0.8333, 0.5, 0.2261], ["N", 0.0, 0.8333, 0.2261], ["N", 1.0, 0.3333, 0.2261], ["H", 0.3333, 1.0, 0.247], ["H", 0.1667, 0.1667, 0.247], ["H", 0.3333, 0.5, 0.247], ["H", 0.5, 0.8333, 0.247], ["H", 0.6667, 0.6667, 0.247], ["H", 0.6667, 0.1667, 0.247], ["H", 0.8333, 0.5, 0.247], ["H", 0.0, 0.8333, 0.247], ["H", 1.0, 0.3333, 0.247], ["Sc", 0.4485, 0.8016, 0.6883], ["La", 0.7496, 0.2619, 0.8677], ["O", 0.5134, 0.2336, 0.8769], ["O", 0.6464, 0.3034, 0.9637], ["O", 0.882, 0.8085, 0.8469], ["O", 0.8416, 0.688, 0.6159], ["La", 0.186, 0.3771, 0.7185], ["O", 0.8448, 0.1464, 0.8444], ["O", 0.2246, 0.1518, 0.8725], ["O", 0.011, 0.5081, 0.8], ["La", 0.4447, 0.7444, 0.8624], ["O", 0.971, 0.4996, 0.6159], ["O", 0.8703, 0.89, 0.6592], ["La", 0.6649, 0.001, 0.8082], ["O", 0.9398, 0.0056, 0.9075], ["Sc", 0.4096, 0.3454, 0.8824], ["O", 0.7806, 0.2123, 0.6515], ["O", 0.741, 0.5339, 0.7923], ["O", 0.0096, 0.44, 0.7298], ["La", 0.5784, 0.4263, 0.7061], ["La", 0.1522, 0.6819, 0.726], ["O", 0.0778, 0.1356, 0.8104], ["La", 0.0641, 0.6402, 0.8824], ["La", 0.3449, 0.0346, 0.8545], ["La", 0.2697, 0.0574, 0.6898], ["O", 0.4899, 0.5028, 0.8557], ["O", 0.4648, 0.7384, 0.813], ["La", 0.8524, 0.763, 0.7646], ["O", 0.8078, 0.4934, 0.6813], ["O", 0.0092, 0.4935, 0.9597], ["O", 0.3409, 0.6868, 0.6143], ["O", 0.7001, 0.1674, 0.9109], ["O", 0.8321, 0.1938, 0.7776], ["La", 0.2148, 0.0922, 0.7773], ["O", 0.9356, 0.6497, 0.7371], ["O", 0.2903, 0.9689, 0.9095], ["O", 0.6411, 0.6209, 0.7356], ["O", 0.3687, 0.6504, 0.9625], ["La", 0.0807, 0.3286, 0.7915], ["O", 0.2757, 0.347, 0.9124], ["O", 0.9071, 0.6757, 0.9092], ["O", 0.1957, 0.7659, 0.8435], ["O", 0.9527, 0.4173, 0.8996], ["La", 0.4257, 0.4733, 0.9464], ["La", 0.6572, 0.7448, 0.6347], ["O", 0.2514, 0.6126, 0.761], ["La", 0.7105, 0.9728, 0.9272], ["O", 0.1694, 0.0986, 0.6501], ["La", 0.8371, 0.4161, 0.7639], ["La", 0.861, 0.7471, 0.6949], ["O", 0.5269, 0.9824, 0.8509], ["O", 0.5002, 0.2533, 0.6626], ["O", 0.4232, 0.9676, 0.6863], ["La", 0.5013, 0.4117, 0.8106], ["La", 0.1739, 0.0996, 0.9229], ["O", 0.8497, 0.1643, 0.9602], ["La", 0.2714, 0.7653, 0.7973], ["La", 0.5011, 0.1557, 0.929], ["O", 0.1237, 0.8197, 0.9618], ["La", 0.3477, 0.3396, 0.6463], ["O", 0.3021, 0.0359, 0.7361], ["La", 0.5586, 0.0719, 0.6425], ["La", 0.8398, 0.3027, 0.6959], ["O", 0.7031, 0.8268, 0.9621], ["La", 0.733, 0.4528, 0.6371], ["La", 0.5254, 0.045, 0.7377], ["O", 0.6657, 0.0022, 0.5984], ["O", 0.8283, 0.5115, 0.8581], ["Sc", 0.0339, 0.8959, 0.6363], ["O", 0.5673, 0.4517, 0.9125], ["O", 0.2514, 0.6372, 0.6858], ["O", 0.0959, 0.8488, 0.7886], ["O", 0.5741, 0.8699, 0.6566], ["O", 0.6044, 0.2526, 0.6082], ["O", 0.491, 0.9735, 0.9583], ["La", 0.1606, 0.6601, 0.6413], ["O", 0.9552, 0.9875, 0.6095], ["O", 0.6228, 0.789, 0.8926], ["La", 0.9081, 0.8172, 0.9451], ["O", 0.0751, 0.2048, 0.7516], ["O", 0.045, 0.2857, 0.6825], ["O", 0.3545, 0.2092, 0.9595], ["O", 0.337, 0.3205, 0.6963], ["La", 0.7202, 0.6487, 0.8786], ["La", 0.9857, 0.0498, 0.854], ["O", 0.4657, 0.8063, 0.7282], ["O", 0.1978, 0.3531, 0.9647], ["O", 0.7282, 0.8906, 0.7731], ["O", 0.036, 0.0325, 0.9639], ["O", 0.2757, 0.6744, 0.8976], ["O", 0.161, 0.315, 0.6162], ["O", 0.473, 0.9659, 0.7825], ["O", 0.5212, 0.4934, 0.614], ["O", 0.0831, 0.8162, 0.6721], ["O", 0.3508, 0.4085, 0.7808], ["La", 0.9603, 0.1445, 0.6447], ["O", 0.6583, 0.2964, 0.7308], ["La", 0.8089, 0.4594, 0.935], ["La", 0.2809, 0.7753, 0.9398], ["La", 0.4925, 0.6773, 0.7624], ["O", 0.3889, 0.1763, 0.8126], ["O", 0.9206, 0.9196, 0.7301], ["O", 0.7838, 0.6083, 0.9661], ["Sc", 0.8599, 0.0575, 0.7466], ["La", 0.0342, 0.32, 0.9336], ["La", 0.9403, 0.658, 0.8212], ["O", 0.6285, 0.5944, 0.6684], ["O", 0.1685, 0.8488, 0.6143], ["O", 0.7503, 0.0911, 0.7197]]}, "definitions": "The barrier for holes is the channel's valence edge less the insulator's, and that for electrons is the insulator's conduction edge less the channel's. By our own rule, the glass's valence edge passes over one filled level for every 20 anions, which in oxides usually puts it 0.2 to 0.7 eV under the highest, and with nitrogen can put it further. Its conduction edge passes over up to as many empty levels that are spread over fewer than ten atoms.", "run_times": ["r²SCAN and HSE06 on the channel's crystal (4 atoms): 11 s on 16 vCPUs (Intel Xeon).", "melt, quench and vibrations of the glass with PET-MAD, 6 runs (95 atoms): 1,626 to 1,825 s each on 4 vCPUs (AMD EPYC).", "r²SCAN relaxation of the glass in the DFT code, 6 runs (95 atoms): 167 to 710 s each on 16 vCPUs (AMD EPYC, Intel Xeon).", "levels of the glass in the DFT code, once with HSE06 and twice with dielectric-dependent PBE0, 6 runs (95 atoms): 281 to 521 s each on 16 vCPUs (AMD EPYC).", "melt and quench of the insulator on the channel with PET-MAD, 10 runs (277 atoms): 758 to 1,198 s each on 16 vCPUs (AMD EPYC, Intel Xeon).", "r²SCAN relaxation of the stack in the DFT code, 10 runs (367 atoms): 525 to 1,935 s each on 16 vCPUs (Intel Xeon)."]}